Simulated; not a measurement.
{"formula": "ScTi2TaN4", "space_group": "P2/m", "property": "optical response and colour of a metal", "method": {"name": "r²SCAN", "program": "dft", "known_error": "In our tests on 21 metals, its reflectance near 633 nm missed the measured one by 4 percentage points in the median, but by 19 to 28 in copper, TiN and AuAl₂, and in an earlier test by 38 in VN."}, "notes": ["The spectrum is that of independent particles, without local fields or spin–orbit coupling. The free electrons' damping isn't calculated, but taken as 0.1 eV. The transitions between bands are smeared by 0.1 eV, and their lifetimes, which would smooth peaks and dips, are left out.", "A reflectance is a flat surface's at normal incidence, and the colour is that of its mirror reflection in daylight. They and ε are means over polarisations. The film is free-standing and has that mean ε, and the sunlight is AM1.5G. The sphere is far smaller than the wavelength, and a value for a range is a mean over photon energy.", "The lowest plasmon is taken as the first energy at which ε₁ rises through zero with an ε₂ under 2, or under 5 if that zero is sharp. The strongest peak of energy loss can lie far higher. Over 8 eV ε₁ often grazes zero, so the plasmon can be many eV wide, and another zero could have counted. Its energy hasn't been tested against measurement."], "structure": {"cell": {"a": 5.288, "b": 3.061, "c": 5.318, "beta": 109.3}, "sites": [["Sc", "1a", 0, 0, 0], ["Ti", "1e", 0.5, 0.5, 0], ["Ti", "1g", 0.5, 0, 0.5], ["Ta", "1f", 0, 0.5, 0.5], ["N", "2m", 0.2561, 0, 0.7495], ["N", "2n", 0.2577, 0.5, 0.257]], "relaxed_in": "r²SCAN", "starting_structure": "a calculated one from the Alexandria database"}, "values": {"unscreened_plasma_energy_of_free_electrons_eV": 6.67, "least_unscreened_plasma_energy_over_polarisations_eV": 6.21, "polarisation_of_plasmon_and_onset": "in the direction in which the crystal conducts best", "lowest_plasmon_eV": 15.55, "interband_onset_eV": null, "reflectance_percent": {"450 nm": 41, "550 nm": 77, "633 nm": 85, "650 nm": 87}, "permittivity_at_633_nm": {"ε1": -11, "ε2": 3.2}, "interband_ε2": {"0.5 eV": 98, "0.75 eV": 26, "1 eV": 12, "1.25 eV": 6.6, "1.5 eV": 4.1, "2 eV": 2.6, "3 eV": 2.0, "5 eV": 5.1}, "plasmonic_quality_−ε1/ε2_at_633_nm": 3.4, "colour_CIELAB": {"L*": 90, "a*": -4, "b*": 31, "C*": 32}, "sunlight_absorbed_by_an_opaque_piece_percent": 21, "daylight_through_a_10_nm_film_percent": 65, "width_of_hyperbolic_range_eV": 0.0, "absorption_of_a_small_sphere_in_water_um2_per_um3": {"400 to 700 nm": 51, "700 to 1350 nm": 1.6}, "mean_interband_ε2_from_800_to_2500_nm": 21}, "ground_state": {"method": "r²SCAN", "program": "dft", "energy_above_hull_meV_per_atom": 99, "magnetic_order": "none"}, "notes_on_the_results": {"notes": ["The free electrons' plasma energy is 6.67 eV (7.1 along b, 6.7 along a and 6.2 perpendicular to the ab plane). The plasmon is given for light polarised in the direction in which the crystal conducts best. That polarisation's ε₁ first rises through zero at 2.94 eV, but with an ε₂ of 2.3 that is too damped to count as a plasmon. With such a loss a zero counts only if its width is under a fifth of its energy, and this one's width is 0.64 eV. The lowest zero that is sharp, or has little loss, is the plasmon at 15.55 eV.", "Up to 8 eV, the mean ε₂ of the transitions between bands has a local peak of 9.0 at 6.3 eV. For light polarised in the direction in which the crystal conducts best, the ε₂ of the transitions between bands is already over 1 at 0.3 eV, the lowest energy that is looked at, so no onset is given. A clear window, in which it stays under 1 just above the plasmon, is looked for only where the plasmon lies under 5 eV.", "At 633 nm, depending on the polarisation, the reflectance runs from 84 to 87%, a contrast of 3 points.", "Between 0.5 and 5 eV, a small sphere of it in water absorbs with its most prominent peak at 2.56 eV, where its cross-section for each volume is 112 μm² per μm³ and ε is −3.7 + 2.1i for the polarisation that absorbs most. The sphere's plasmon needs ε₁ near −3.5 and a small ε₂.", "From 2.90 eV to 3.00 eV, ε₁ is negative for one polarisation and positive for another. But to count as hyperbolic it has to be larger in size than ε₂ in both, and no such range is 0.05 eV wide. Within that stretch it comes nearest at 2.95 eV, where ε is −0.38 + 1.9i at 4° from a and 0.37 + 2.1i nearly perpendicular to the ab plane."]}, "run_times": {"this_property": ["r²SCAN single point with independent-particle optics (8 atoms, 686 k-points, 84 bands, k·p interpolation between the k-points): 74 s on 4 vCPUs (AMD EPYC)."]}}